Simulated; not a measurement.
{"formula": "LiCuMnCl4", "space_group": "Imma", "property": "refractive index and optical absorption", "method": {"name": "r²SCAN+U by independent particles, moved to HSE06's gap, without excitons, local fields, phonons or spin–orbit coupling", "program": "dft", "known_error": "We have no test on magnets, and in our tests on 54 other crystals with direct gaps over 1.2 eV, it missed the refractive index measured below the gap by 3% on average."}, "notes": ["In a magnet one shift for all transitions is crude, and those within an ion's own shell, which colour many such crystals, are missing.", "The onsets share the error of HSE06's gap. In our tests on 44 magnetic insulators of 3d metals, HSE06 missed the measured gap, mostly an edge of absorption, by 0.7 eV on average, and was usually too wide.", "The remaining notes are on the crystal's structure and ground state.", "r²SCAN binds monovalent Cu in halides too weakly against divalent Cu and the metal, by 0.3 to 0.5 eV for each Cu atom in our tests against measurement. So it makes the real CuCl, CuBr and CuI unstable, and halides with less Cu too stable.", "In our tests on five chlorides and bromides, the gap in r²SCAN with a U was up to 1.5 eV too narrow.", "r²SCAN+U can choose the wrong magnetic order, or give one to a crystal that really has none."], "values": {"refractive_index_at_long_wavelengths": 1.83, "electronic_permittivity": 3.35, "refractive_index_at_589_nm": 1.87, "refractive_index_at_589_nm_by_polarisation": {"along a": 1.87, "along b": 1.86, "along c": 1.87}, "birefringence_at_long_wavelengths": 0.011, "birefringence_at_589_nm": 0.015, "abbe_number": 33, "onset_of_direct_absorption_at_1_per_μm_eV": 3.98, "onset_above_band_gap_eV": 0.18, "onset_of_direct_absorption_at_10_per_μm_eV": 4.62, "direct_absorption_at_589_nm_per_μm": 0, "efficiency_of_an_ideal_solar_cell_0.5_μm_thick_by_direct_absorption_percent": 0.0}, "structure": {"cell": {"a": 7.256, "b": 7.433, "c": 10.344}, "sites": [["Li", "4c", 0.25, 0.25, 0.25], ["Cu", "4e", 0, 0.25, 0.6423], ["Mn", "4a", 0, 0, 0], ["Cl", "8h", 0, 0.0133, 0.2423], ["Cl", "8i", 0.2439, 0.25, 1.0004]], "relaxed_in": "r²SCAN+U (U = 1.7 eV on Mn)", "starting_structure": "a calculated one, made by putting other elements into a structure from the Materials Project or the Crystallography Open Database and relaxing it with the learned potential PET-OMat"}, "ground_state": {"method": "r²SCAN+U", "program": "dft", "energy_above_hull_meV_per_atom": 14, "magnetic_order": "antiferromagnetic"}, "notes_on_the_results": {"notes": ["Every transition is moved up by 1.45 eV, which makes the least direct gap 3.94 eV, as in HSE06. The band gap in HSE06 is 3.80 eV, and without phonons nothing is absorbed between the two.", "The transition across r²SCAN+U's least direct gap is weak: its Kane energy 2|p|²/m is 0.61 eV, as a mean over polarisations (1.1 along a, 0.19 along b and 0.54 along c). That is summed over the 3 transitions within about 0.03 eV of the lowest. The first transition at that point whose mean Kane energy is 1 eV or more lies 1.41 eV higher.", "Some polarisation reaches 1 per μm at 3.96 eV, and at 4.29 eV all of them do, a spread of 0.33 eV. By axis, it is first reached at 3.96 eV along a, 4.29 eV along b and 3.98 eV along c.", "Up to 11 eV, the mean ε₂, smoothed by 0.1 eV, has peaks of 1.1 at 4.8 eV and 0.90 at 6.4 eV."]}, "run_times": {"this_property": ["HSE06 single point with band energies (28 atoms, 18 k-points, bands at 6 k-points, spin-polarised): 2.2 min on 16 vCPUs (Intel Xeon).", "r²SCAN+U single point with independent-particle optics (28 atoms, 72 k-points, 36-point k-mesh for the optics, 257 bands, k·p interpolation between the k-points, spin-polarised): 1.7 min on 16 vCPUs (Intel Xeon).", "r²SCAN+U single point with independent-particle optics (28 atoms, 72 k-points, 1 k-point for the optics, 65 empty bands, spin-polarised): 49 s on 16 vCPUs (Intel Xeon).", "Together these used 76 vCPU-minutes."]}}